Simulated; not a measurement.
{"formula": "YPtAsO", "space_group": "P4/nmm", "property": "band gap", "method": {"name": "HSE06, without phonons or spin–orbit coupling, but for the values that name the coupling", "program": "dft", "known_error": "In our tests HSE06 closed several narrow gaps, of up to 0.3 eV, and an optical one of 0.75 eV. A zero can also be false where the real crystal has a lower symmetry."}, "notes": ["The calculation keeps the crystal's symmetry, so it could miss a gap that needs orbitals or charges to order, or atoms to pair."], "values": {"band_gap_eV": 0.0, "band_gap_with_spin_orbit_eV": 0.0}, "structure": {"origin_choice": 2, "cell": {"a": 4.128, "c": 7.922}, "sites": [["Y", "2c", 0.25, 0.25, 0.3744], ["Pt", "2a", 0.75, 0.25, 0], ["As", "2c", 0.25, 0.25, 0.824], ["O", "2b", 0.75, 0.25, 0.5]], "relaxed_in": "r²SCAN", "starting_structure": "a guess, made by putting other elements into a known structure and scaling its cell"}, "ground_state": {"method": "r²SCAN", "program": "dft", "energy_above_hull_meV_per_atom": 190, "band_gap_eV": 0.0, "band_gap_with_spin_orbit_eV": 0.0, "magnetic_order": "none"}, "notes_on_the_results": {"notes": ["When HSE06 is made self-consistent with spin–orbit coupling, there is still no gap."]}, "run_times": {"this_property": ["HSE06 single point with band energies (8 atoms, 128 k-points, bands at 7 k-points): 16 s on 16 vCPUs (AMD EPYC).", "HSE06 single point (8 atoms, 128 k-points): 17 s on 16 vCPUs (AMD EPYC).", "r²SCAN+SOC single point with band energies (8 atoms, 192 k-points, with a search for the band edges over many further k-points): 15 s on 16 vCPUs (AMD EPYC).", "HSE06+SOC single point with band energies (8 atoms, 128 k-points, bands at 3 k-points): 2.0 min on 16 vCPUs (AMD EPYC).", "Together these used 45 vCPU-minutes."]}}